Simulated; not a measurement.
{"formula": "TbAuIn", "space_group": "P-62m", "property": "surface energy and work function", "of": {"face": "(1 0 -1 0)", "termination": "half a plane of TbAuIn, with In at 1.76 Å beneath it as cut"}, "method": {"name": "r²SCAN on a slab", "program": "our DFT code", "known_error": "In our r²SCAN tests, work functions were 0.2 eV too low on average and up to 0.7 (37 faces of 16 crystals), and five elements' mean surface energies within 21% of measurement; compounds' are untested."}, "notes": ["The surface stress is rough: in our test on one face of a metal, it went from 0.8 to 1.9 N/m with the mesh and the thickness.", "The cut leaves half of one plane on each side, and a face that ends in a whole plane can have very different values.", "The cut breaks 13.1 Tb–Au (3.07 to 3.13 Å), 13.1 Tb–In (3.38 Å) and 9.8 Au–In (2.83 to 2.91 Å) bonds per nm², for the two new faces together.", "The slab is bare and stoichiometric. A learned potential (PET-OMat) chose its cut and starting positions, from which r²SCAN relaxed it. A reconstruction may have been missed, and no other thickness was tried.", "The values leave out spin–orbit coupling.", "The remaining notes are on the crystal's structure and ground state.", "Tb is calculated as trivalent, with its 4f electrons held in the core, so their moment and levels are left out. Its PAW file is pslibrary's, regenerated with an added f projector that was set by agreement with VASP.", "The ground state's values with spin–orbit coupling are our DFT code's without it, plus the changes that VASP finds in r²SCAN, since our DFT code can't add it with our PAW files that hold 4f electrons in the core."], "caution": "The crystal's structure or ground state is in some doubt; see the notes after the results.", "structure": {"cell": {"a": 7.758, "c": 3.938}, "sites": [["Tb", "3f", 0.4038, 0, 0], ["Au", "1a", 0, 0, 0], ["Au", "2d", "1/3", "2/3", 0.5], ["In", "3g", 0.7386, 0, 0.5]], "relaxed_in": "r²SCAN", "starting_structure": "a measured one from the Crystallography Open Database", "slab": {"atoms": 36, "thickness_A": 13.4, "surface_cell": {"a": 3.94, "b": 15.52, "gamma": 90.0}}}, "values": {"surface_energy_J_per_m2": 1.32, "work_function_eV": 3.98, "tensile_surface_stress_averaged_over_directions_N_per_m": 1.1, "outer_atoms_move_out_from_slab_middle_A": {"Au": -0.24, "In": 0.36, "Tb": -0.3}}, "ground_state": {"method": "r²SCAN", "program": "our DFT code", "energy_above_hull_meV_per_atom": 0, "magnetic_order_without_4f_moments": "none"}, "notes_on_the_results": {"notes": ["Another cut of this face gives 1.31 J/m², as the mean of its two sides.", "The remaining notes are on the crystal's structure and ground state.", "Learned potentials relaxed some other structures of this formula and put them higher, and DFT didn't calculate them, so one may still be lower."]}, "run_times": {"this_property": ["The learned potential PET-OMat, first guess at the structure, which DFT may not use (9 atoms): 9 s on 4 vCPUs (AMD EPYC).", "The learned potential PET-OMat, screening and relaxations of candidate slabs, 3 runs (at most 112 atoms): from 26 s (1 face) to 3.8 min (11 faces) on 16 vCPUs, summing to 4.8 min.", "Our DFT code, r²SCAN relaxation in a fixed cell, 4 runs (cell with vacuum): from 29 s (27 atoms, 25 k-points, 5 steps) to 87 s (36 atoms, 30 k-points, 6 steps) on 16 vCPUs (AMD EPYC), summing to 4.0 min.", "Our DFT code, r²SCAN single point, 5 runs: from 33 s (27 atoms, 49 k-points, cell with vacuum) to 88 s (36 atoms, 49 k-points, cell with vacuum) on 16 vCPUs (AMD EPYC), summing to 5.0 min.", "Our DFT code, r²SCAN single point, 3 runs (9 atoms): from 37 s (833 k-points) to 2.6 min (1,176 k-points) on 4 vCPUs (AMD EPYC), summing to 5.4 min.", "Together these used 4.0 vCPU-hours.", "These runs were for 4 cuts of its faces together."]}}